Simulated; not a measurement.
{"formula": "CuFeSe2", "space_group": "P-42m", "property": "the band gap in the modified Becke–Johnson potential, a semilocal stand-in for a hybrid", "method": {"name": "the mBJ potential, starting from the crystal as relaxed in r²SCAN", "program": "VASP 6.6.1", "run_in": "mBJ", "in_general": "Tran and Blaha's potential (2009) is made for gaps. It is self-consistent on the ground state's structure and magnetic order, without spin–orbit coupling. In our tests against measured gaps, it erred by 0.2 eV without bias for 29 common s–p semiconductors, where r²SCAN was 0.55 too low. mBJ averaged 0.7 too low for wide-gap insulators, 0.4 for empty d shells and 1.3 for copper(I). Open d shells can be far off. VASP gives the potential and its levels, and our own scripts find the band edges.", "caveats": ["The authors of mBJ fitted its two parameters to the measured band gaps of 23 solids, and this crystal may have been among them.", "X-rays barely tell Cu from Fe. Here Fe is on two sites in equal numbers, as Mössbauer spectra show. The structure was published in P-42c, but lies within 0.1 Å of one in P-42m with half the cell."]}, "structure": {"cell": {"a": 5.54, "c": 5.595}, "sites": [["Cu", "2e", 0.5, 0, 0], ["Fe", "1a", 0, 0, 0], ["Fe", "1c", 0, 0, 0.5], ["Se", "4n", 0.2474, 0.2474, 0.2536]], "relaxed_in": "r²SCAN", "starting_structure": "a guess, made by exchanging Cu and Fe in an entry of the Crystallography Open Database"}, "values": {"band_gap_in_mBJ_in_eV": 0.68, "excess_of_the_least_direct_gap_over_the_band_gap_in_mBJ_in_eV": 0.1}, "notes_on_the_results": {"notes": ["Band gap in mBJ, by VASP, on the structure and in the magnetic order that r²SCAN gave: 0.68 eV, indirect. The least direct gap is 0.78 eV. That is in the zone of the magnetic cell, which is twice as large as the crystal's primitive cell and folds its bands.", "The potential's strength c, which follows from the cell's mean of |∇ρ|/ρ, is 1.26. Becke and Johnson's own potential has c = 1.", "Band gap in r²SCAN itself, by our DFT code in the ground state: 0.58 eV, indirect.", "Moments within atomic spheres in mBJ: Fe 3.19 to 3.33 μB (r²SCAN has 3.18 to 3.29)."]}, "run_times": {"this_calculation": ["VASP, mBJ ground state and band-edge search, including its r²SCAN start (16 atoms, 64 k-points, spin-polarised): 45 min on 16 vCPUs (AMD EPYC)."]}}